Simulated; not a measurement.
{"formula": "BaTiO3", "space_group": "P4mm", "property": "the gap and the moments in HISS, a hybrid with two range separations", "method": {"name": "a middle-range hybrid, starting from the crystal as relaxed in r²SCAN", "program": "dft", "run_in": "HISS", "in_general": "HISS has exact exchange only at middle range (Lucero et al., 2012). Spin–orbit coupling and zero-point motion are left out. Allowing for those, in our tests it usually beat HSE06 in main-group semiconductors above 1.5 eV (tetrahedral ones mostly within 0.3), copper and silver halides, and wide-gap ionic crystals, though there it stays too narrow. Narrower gaps were too wide, and transition-metal oxides' by up to 3 eV. The DFT code gives the levels and the moments, and our own scripts find the band edges among them.", "caveats": ["The authors of HISS fitted its three parameters partly to the band gaps of a small set of solids, and this crystal may have been among them."]}, "notes": ["The DFT code calculated the crystal as relaxed in r²SCAN, with no atom moved, in HISS, which has exact exchange only at middle range, on PBE: at most 36%, where two electrons are 0.8 Å apart, and none where they meet or are far apart."], "structure": {"cell": {"a": 3.972, "c": 4.113}, "sites": [["Ba", "1a", 0, 0, 0], ["Ti", "1b", 0.5, 0.5, 0.4819], ["O", "1b", 0.5, 0.5, 0.0391], ["O", "2c", 0.5, 0, 0.5221]], "relaxed_in": "r²SCAN", "starting_structure": "a measured one from the Crystallography Open Database"}, "values": {"band_gap_by_HISS_in_eV": 4.03, "excess_of_the_least_direct_gap_over_the_band_gap_by_HISS_in_eV": 0.47}, "notes_on_the_results": {"notes": ["Band gap (HISS): 4.03 eV, indirect, from A to Γ. The least direct gap is 4.50 eV, at Γ. r²SCAN's own gap is 2.23 eV, and its least direct gap is 2.70 eV."]}, "run_times": {"this_calculation": ["HISS single point (5 atoms, 128 k-points): 14 s on 16 vCPUs (Intel Xeon)."]}}